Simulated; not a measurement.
{"material": "amorphous Al₀.₇Ga₀.₃O₁.₀₉N₀.₂₇ on InAs", "family": "amorphous insulators on silicon, germanium and other cubic channels", "design": {"channel": "InAs", "host": "Al", "guest": "Ga", "share": 0.3, "nitrogen": 0.2}, "what": "one cell of amorphous Al₀.₇Ga₀.₃O₁.₀₉N₀.₂₇", "formula": "Al37Ga16N15O57", "method": "Quenched from the melt with the learned potential PET-MAD, which also gave the vibrations, and relaxed with its cell in r²SCAN (our DFT code). The gap with vibrations is from one snapshot, so its difference from the gap at rest is noisy. A gap is at Γ. It passes over one filled level for every 20 anions, and up to as many empty ones that are spread over fewer than ten atoms. Our DFT code is version 0.2.0, and VASP is version 6.6.1, in our patched build r10. PET-MAD gives forces in two ways, as the gradient of its energy and by a quicker direct prediction, which needn't agree with it. This cell was quenched with the gradient, and the glasses in the method's own check against measurements with the direct forces. The optical permittivity is from r²SCAN in VASP.", "check_against_measurements": {"summary": "This method failed its check, against internal photoemission from one group on 12 channels and photoemission from seven groups on silicon. Between channels, a change in the insulator's conduction edge over the channel's valence edge was 0.68 eV off (root mean square), where 0.5 was allowed and predicting no change gives 0.70. A change of insulator was 0.69 eV off for electrons, against 0.64, and 0.87 for holes, against 0.92. Without silica, both were about twice as far off as predicting no change. Against internal photoemission, the conduction edges of insulators other than silica lay 0.5 eV too low on silicon, on average, and 0.5 eV too high on germanium. Barriers for holes were 0.7 eV too high on average, and Al₂O₃'s and HfO₂'s on silicon 0.9 to 2.3 eV too high. Nine of the alloy channels weren't compared, SiGe among them. The channel's gap, which the barrier for electrons subtracts, is unchecked, as are the density, the permittivity and the bonds.", "properties": {}}, "caveats": ["By our own rule, a cell is partly crystallised if its cations' strongest Bragg peak is over half a perfect crystal's. Glassy ones have 0.15 to 0.4 of it, and some lie between.", "The hybrid's gaps of these glasses can miss those of real films by about 2 eV either way. Silica's is 9.9 eV against a measured 8.9 (Afanas'ev and Stesmans, 2000)."], "quench_ps": 13.8, "partly_crystallised": false, "density_g_cm3": 3.775, "optical_permittivity_zz": 3.292, "gap_ev": {"r2scan": 3.16, "hse06": 4.143, "dielectric_dependent_pbe0": 5.373, "dielectric_dependent_pbe0_with_vibrations": 5.225}, "cations": {"Al": {"anions_around": 4.351, "median_bond_angstrom": 1.818}, "Ga": {"anions_around": 4.25, "median_bond_angstrom": 1.905}}, "largest_force_left_ev_angstrom": 0.025, "structure_from_learned_potential": {"lattice_angstrom": [[11.25, 0.0, 0.0], [0.0, 11.25, 0.0], [0.0, 0.0, 11.25]], "sites_fractional": [["O", 0.7697, 0.18, 0.5181], ["O", 0.1834, 0.051, 0.9579], ["O", 0.3235, 0.9776, 0.5832], ["N", 0.733, 0.4388, 0.8825], ["Al", 0.8622, 0.1559, 0.643], ["O", 0.5933, 0.3829, 0.6393], ["Al", 0.3249, 0.4004, 0.4361], ["O", 0.9874, 0.0809, 0.5743], ["Al", 0.6377, 0.3192, 0.9476], ["O", 0.3024, 0.7944, 0.2779], ["O", 0.366, 0.456, 0.5827], ["O", 0.9096, 0.951, 0.3612], ["Al", 0.7103, 0.3817, 0.2006], ["N", 0.0238, 0.6743, 0.7554], ["Al", 0.5083, 0.9434, 0.3363], ["O", 0.5043, 0.4026, 0.9228], ["Al", 0.918, 0.7965, 0.391], ["Al", 0.6156, 0.1933, 0.4711], ["Al", 0.408, 0.806, 0.1452], ["Al", 0.6918, 0.4846, 0.7296], ["Ga", 0.7167, 0.9115, 0.6827], ["Ga", 0.0795, 0.4064, 0.5155], ["Al", 0.9967, 0.0597, 0.4208], ["Al", 0.1952, 0.6784, 0.3383], ["O", 0.7403, 0.948, 0.9464], ["Al", 0.1479, 0.0224, 0.5977], ["Ga", 0.8595, 0.1829, 0.1078], ["O", 0.3664, 0.7047, 0.0348], ["Al", 0.2497, 0.4859, 0.2028], ["O", 0.9663, 0.4494, 0.9465], ["O", 0.2144, 0.1517, 0.2183], ["Al", 0.2749, 0.8267, 0.5875], ["O", 0.9329, 0.5949, 0.1673], ["N", 0.7483, 0.0676, 0.1746], ["Ga", 0.8409, 0.2744, 0.3751], ["O", 0.1346, 0.3884, 0.6743], ["Al", 0.4422, 0.0202, 0.6727], ["Al", 0.6667, 0.7181, 0.4286], ["O", 0.0327, 0.5651, 0.5147], ["O", 0.6859, 0.7857, 0.5746], ["O", 0.2313, 0.812, 0.8679], ["O", 0.8051, 0.8152, 0.777], ["Al", 0.051, 0.9728, 0.0355], ["Al", 0.8672, 0.343, 0.8711], ["N", 0.8079, 0.547, 0.6473], ["O", 0.5431, 0.9007, 0.1841], ["O", 0.3681, 0.0416, 0.8165], ["N", 0.3127, 0.5432, 0.3515], ["O", 0.5779, 0.6318, 0.97], ["O", 0.9982, 0.903, 0.8994], ["N", 0.9197, 0.2667, 0.7422], ["Al", 0.8544, 0.8374, 0.9343], ["Ga", 0.2143, 0.9439, 0.2845], ["O", 0.365, 0.2833, 0.7615], ["O", 0.5674, 0.0775, 0.9767], ["N", 0.8676, 0.3346, 0.1837], ["O", 0.9136, 0.8606, 0.0967], ["Ga", 0.2422, 0.662, 0.9462], ["N", 0.7728, 0.7761, 0.3037], ["Ga", 0.3599, 0.1668, 0.3081], ["N", 0.5615, 0.5943, 0.7225], ["Al", 0.4311, 0.1011, 0.0483], ["Al", 0.0877, 0.8226, 0.7973], ["Ga", 0.2826, 0.4305, 0.7256], ["O", 0.9181, 0.3769, 0.4752], ["Ga", 0.4759, 0.564, 0.8604], ["Ga", 0.6432, 0.9726, 0.077], ["N", 0.6757, 0.2909, 0.3377], ["Al", 0.5162, 0.2651, 0.7119], ["O", 0.0831, 0.6726, 0.9944], ["O", 0.012, 0.125, 0.0743], ["O", 0.4244, 0.2801, 0.404], ["O", 0.3855, 0.7343, 0.6343], ["N", 0.138, 0.3617, 0.1475], ["O", 0.7832, 0.5795, 0.394], ["O", 0.5906, 0.0709, 0.3724], ["Ga", 0.5396, 0.7508, 0.6608], ["O", 0.5215, 0.1465, 0.6076], ["Al", 0.9808, 0.6014, 0.8973], ["Al", 0.3604, 0.3823, 0.9769], ["Al", 0.624, 0.1697, 0.2343], ["Al", 0.7029, 0.0964, 0.8757], ["O", 0.0449, 0.7487, 0.3142], ["N", 0.3071, 0.517, 0.8712], ["O", 0.1418, 0.0045, 0.4248], ["Al", 0.5123, 0.5125, 0.5874], ["Al", 0.1578, 0.2066, 0.048], ["O", 0.6314, 0.2877, 0.1024], ["Al", 0.2676, 0.1678, 0.8336], ["O", 0.6143, 0.2212, 0.8226], ["N", 0.6894, 0.5339, 0.1466], ["Al", 0.8748, 0.5241, 0.5067], ["O", 0.3812, 0.4608, 0.1137], ["O", 0.2008, 0.7269, 0.489], ["O", 0.767, 0.0579, 0.7299], ["Al", 0.7251, 0.5694, 0.9842], ["Ga", 0.8183, 0.9214, 0.2261], ["O", 0.3629, 0.005, 0.3344], ["Al", 0.0715, 0.7094, 0.5867], ["O", 0.9263, 0.763, 0.5408], ["N", 0.1285, 0.868, 0.6507], ["Ga", 0.9856, 0.4378, 0.1212], ["O", 0.3353, 0.2213, 0.9963], ["O", 0.3737, 0.95, 0.0531], ["Ga", 0.4339, 0.6622, 0.3669], ["O", 0.9822, 0.187, 0.335], ["Al", 0.0761, 0.2616, 0.7513], ["O", 0.4964, 0.6851, 0.2181], ["Ga", 0.8632, 0.6926, 0.6876], ["O", 0.5237, 0.8074, 0.4117], ["Al", 0.0456, 0.7199, 0.1514], ["O", 0.8414, 0.6716, 0.9471], ["O", 0.1511, 0.2688, 0.8926], ["Al", 0.1161, 0.2626, 0.2853], ["Al", 0.7949, 0.6225, 0.2413], ["O", 0.5563, 0.5951, 0.4633], ["O", 0.1658, 0.6161, 0.1919], ["O", 0.1317, 0.8928, 0.1469], ["Ga", 0.519, 0.5667, 0.1155], ["O", 0.7967, 0.2118, 0.9511], ["N", 0.1809, 0.3313, 0.4142], ["O", 0.1703, 0.1392, 0.7062], ["O", 0.5523, 0.9128, 0.7133], ["O", 0.4726, 0.1524, 0.1874], ["Al", 0.2932, 0.9427, 0.9209]]}, "structure_after_r2scan": {"lattice_angstrom": [[11.543, -0.257, 0.366], [-0.257, 11.046, -0.109], [0.366, -0.109, 11.181]], "sites_fractional": [["O", 0.7688, 0.1799, 0.5216], ["O", 0.1807, 0.0477, 0.9593], ["O", 0.3893, 0.9531, 0.5614], ["N", 0.739, 0.449, 0.8759], ["Al", 0.8608, 0.1683, 0.6396], ["O", 0.5919, 0.3938, 0.6403], ["Al", 0.3158, 0.4039, 0.4363], ["O", 0.9736, 0.0781, 0.5699], ["Al", 0.6321, 0.3326, 0.9397], ["O", 0.302, 0.803, 0.2582], ["O", 0.3706, 0.4608, 0.5783], ["O", 0.9108, 0.9469, 0.35], ["Al", 0.7054, 0.3788, 0.2047], ["N", 0.0243, 0.6762, 0.752], ["Al", 0.4574, 0.953, 0.4123], ["O", 0.5024, 0.3893, 0.8825], ["Al", 0.9267, 0.7953, 0.392], ["Al", 0.6236, 0.1958, 0.4923], ["Al", 0.4207, 0.7942, 0.1321], ["Al", 0.6857, 0.5009, 0.7318], ["Ga", 0.7184, 0.9125, 0.6913], ["Ga", 0.0773, 0.3999, 0.5288], ["Al", 0.9903, 0.0621, 0.4131], ["Al", 0.2058, 0.6821, 0.331], ["O", 0.7475, 0.961, 0.9386], ["Al", 0.1147, 0.023, 0.5944], ["Ga", 0.8555, 0.1738, 0.1102], ["O", 0.3849, 0.7181, 0.9913], ["Al", 0.2539, 0.4823, 0.192], ["O", 0.9643, 0.4507, 0.9492], ["O", 0.2123, 0.1475, 0.2146], ["Al", 0.2868, 0.8265, 0.5907], ["O", 0.9467, 0.5956, 0.1648], ["N", 0.7382, 0.0578, 0.1835], ["Ga", 0.8415, 0.2899, 0.3674], ["O", 0.1388, 0.3932, 0.6829], ["Al", 0.4597, 0.0233, 0.683], ["Al", 0.6463, 0.7433, 0.4275], ["O", 0.0353, 0.5616, 0.5175], ["O", 0.6655, 0.8107, 0.569], ["O", 0.2275, 0.8132, 0.867], ["O", 0.8041, 0.8148, 0.7746], ["Al", 0.0387, 0.9674, 0.0376], ["Al", 0.8634, 0.3482, 0.8736], ["N", 0.7946, 0.5631, 0.6309], ["O", 0.5562, 0.868, 0.152], ["O", 0.3583, 0.0364, 0.808], ["N", 0.3018, 0.5419, 0.3476], ["O", 0.5839, 0.6072, 0.9812], ["O", 0.9986, 0.9047, 0.8938], ["N", 0.9261, 0.2688, 0.7474], ["Al", 0.8522, 0.8464, 0.9301], ["Ga", 0.2114, 0.9471, 0.2715], ["O", 0.3543, 0.2815, 0.764], ["O", 0.5726, 0.0842, 0.9755], ["N", 0.8597, 0.3294, 0.1848], ["O", 0.8977, 0.8775, 0.0902], ["Ga", 0.2429, 0.6608, 0.9396], ["N", 0.7793, 0.7586, 0.3226], ["Ga", 0.3566, 0.1762, 0.2976], ["N", 0.5565, 0.6072, 0.7296], ["Al", 0.4377, 0.1067, 0.0506], ["Al", 0.0946, 0.8249, 0.7968], ["Ga", 0.2862, 0.4326, 0.724], ["O", 0.9215, 0.357, 0.4986], ["Ga", 0.4669, 0.596, 0.8777], ["Ga", 0.6425, 0.9734, 0.0684], ["N", 0.6732, 0.2794, 0.342], ["Al", 0.5147, 0.2841, 0.7373], ["O", 0.0874, 0.6715, 0.991], ["O", 0.0071, 0.1224, 0.0758], ["O", 0.4157, 0.3005, 0.3803], ["O", 0.3782, 0.7322, 0.6551], ["N", 0.1338, 0.3592, 0.1521], ["O", 0.822, 0.5135, 0.3701], ["O", 0.5726, 0.0632, 0.4039], ["Ga", 0.5291, 0.7621, 0.6761], ["O", 0.522, 0.1611, 0.6232], ["Al", 0.9809, 0.6061, 0.9004], ["Al", 0.3617, 0.3739, 0.955], ["Al", 0.6179, 0.1387, 0.267], ["Al", 0.7062, 0.1056, 0.874], ["O", 0.0556, 0.7417, 0.3171], ["N", 0.3093, 0.5155, 0.8712], ["O", 0.1291, 0.003, 0.4225], ["Al", 0.5156, 0.5192, 0.5892], ["Al", 0.1581, 0.2014, 0.0513], ["O", 0.5997, 0.3435, 0.0944], ["Al", 0.2563, 0.1564, 0.8279], ["O", 0.6279, 0.2264, 0.8163], ["N", 0.7034, 0.5392, 0.1563], ["Al", 0.882, 0.5108, 0.5064], ["O", 0.3793, 0.4487, 0.0976], ["O", 0.2144, 0.731, 0.4851], ["O", 0.7707, 0.063, 0.7283], ["Al", 0.7314, 0.5733, 0.9918], ["Ga", 0.8067, 0.9106, 0.2305], ["O", 0.3467, 0.0163, 0.339], ["Al", 0.0794, 0.7117, 0.5807], ["O", 0.943, 0.7736, 0.5424], ["N", 0.1444, 0.8758, 0.6495], ["Ga", 0.9868, 0.4317, 0.1219], ["O", 0.3376, 0.2154, 0.9985], ["O", 0.3705, 0.9574, 0.0563], ["Ga", 0.4363, 0.6462, 0.3591], ["O", 0.9794, 0.1902, 0.3302], ["Al", 0.0769, 0.2637, 0.7618], ["O", 0.4739, 0.6557, 0.2002], ["Ga", 0.8735, 0.6944, 0.6869], ["O", 0.5074, 0.8049, 0.3974], ["Al", 0.0652, 0.7121, 0.1519], ["O", 0.8463, 0.6791, 0.9489], ["O", 0.1532, 0.2645, 0.8977], ["Al", 0.1173, 0.2621, 0.2902], ["Al", 0.8106, 0.6075, 0.2505], ["O", 0.5598, 0.5989, 0.4559], ["O", 0.1846, 0.6183, 0.1769], ["O", 0.1197, 0.8843, 0.1405], ["Ga", 0.5359, 0.5236, 0.1234], ["O", 0.7894, 0.2208, 0.9618], ["N", 0.1776, 0.3206, 0.4254], ["O", 0.1596, 0.1354, 0.7029], ["O", 0.5571, 0.9209, 0.7393], ["O", 0.4862, 0.1454, 0.192], ["Al", 0.2921, 0.942, 0.9293]]}, "run_times": ["r²SCAN and HSE06 on the channel's crystal in our DFT code (8 atoms): 52 s on 16 vCPUs (AMD EPYC).", "melt and quench of the insulator on the channel with PET-MAD, 10 runs (288 atoms): 669 to 1,565 s each on 16 vCPUs (AMD EPYC, Intel Xeon).", "r²SCAN relaxation of the stack in our DFT code, 10 runs (288 atoms): 308 to 745 s each on 16 vCPUs (AMD EPYC, Intel Xeon).", "melt, quench and vibrations of the glass with PET-MAD, on its energy's gradient, 6 runs (125 atoms): 3,191 to 5,780 s each on 4 vCPUs (AMD EPYC, Intel Xeon).", "r²SCAN relaxation of the glass in our DFT code, 6 runs (125 atoms): 97 to 884 s each on 16 vCPUs (AMD EPYC, Intel Xeon).", "levels of the glass in our DFT code, once with HSE06 and twice with dielectric-dependent PBE0, 6 runs (125 atoms): 226 to 333 s each on 16 vCPUs (AMD EPYC, Intel Xeon)."]}